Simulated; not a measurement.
{"formula": "C11H11F5O3S", "space_group": "P-1", "property": "band gap", "method": {"name": "HSE06, without phonons or spin–orbit coupling, but for the values that name the coupling", "program": "dft", "known_error": ""}, "notes": ["Coordinates of k are in the reciprocal axes of the conventional cell."], "structure": {"cell": {"a": 8.321, "b": 8.816, "c": 8.826, "alpha": 101.34, "beta": 111.59, "gamma": 95.76}, "sites": [["C", "2i", -0.0051, 0.0177, 0.254], ["C", "2i", 0.0265, 0.1459, 0.1978], ["C", "2i", 0.0968, 0.212, 0.6703], ["C", "2i", 0.1387, 0.07, 0.7129], ["C", "2i", 0.2055, 0.3095, 0.6299], ["C", "2i", 0.2046, 0.1782, 0.1938], ["C", "2i", 0.2994, 0.0327, 0.7126], ["C", "2i", 0.3631, 0.268, 0.6285], ["C", "2i", 0.3743, 0.6673, 0.4122], ["C", "2i", 0.4096, 0.1292, 0.6712], ["C", "2i", 0.3977, 0.3137, 0.1081], ["H", "2i", 0.0257, 0.7552, 0.3304], ["H", "2i", 0.1119, 0.965, 0.2834], ["H", "2i", 0.1704, 0.4172, 0.597], ["H", "2i", 0.2877, 0.6653, 0.2839], ["H", "2i", 0.3419, 0.9274, 0.7438], ["H", "2i", 0.32, 0.5735, 0.4529], ["H", "2i", 0.3916, 0.4014, 0.0362], ["H", "2i", 0.393, 0.7813, 0.4982], ["H", "2i", 0.4207, 0.2045, 0.0442], ["H", "2i", 0.5, 0.3574, 0.2344], ["H", "2i", 0.4691, 0.9056, 0.3273], ["O", "2i", 0.2276, 0.2881, 0.1162], ["O", "2i", 0.319, 0.1062, 0.2556], ["O", "2i", 0.4598, 0.367, 0.5832], ["S", "2i", 0.1297, 0.7288, 0.8702], ["F", "2i", 0.0159, 0.4294, 0.219], ["F", "2i", 0.1061, 0.7386, 0.0434], ["F", "2i", 0.1682, 0.7072, 0.7011], ["F", "2i", 0.2711, 0.618, 0.9306], ["F", "2i", 0.2909, 0.8751, 0.9628]], "relaxed_in": "r²SCAN+rVV10", "starting_structure": "a measured one from the Crystallography Open Database"}, "values": {"band_gap_eV": 3.27, "gap_type": "direct", "valence_top_at": "Γ", "conduction_bottom_at": "Γ", "least_direct_gap_eV": 3.27, "band_gap_with_spin_orbit_eV": 3.27}, "ground_state": {"method": "r²SCAN+rVV10", "program": "dft", "energy_above_hull_meV_per_atom": 351, "band_gap_eV": 2.58, "magnetic_order": "none"}, "notes_on_the_results": {"notes": ["The valence bands are as high at the zone-boundary point k = (0, 0.5, 0), to within 0.01 eV.", "Spin–orbit coupling doesn't change the gap in r²SCAN on this structure, and so is taken not to change HSE06's.", "The remaining notes are on the crystal's structure and ground state.", "Its volume ends 5% smaller than in the measured structure from which it began. The calculation leaves out thermal and zero-point expansion."]}, "run_times": {"this_property": ["HSE06 single point with band energies (62 atoms, 18 k-points, bands at 6 k-points): 34 s on 32 vCPUs (Intel Xeon).", "r²SCAN single point, 2 runs (62 atoms): 11 s (18 k-points) and 41 s (96 k-points) on 16 vCPUs (Intel Xeon).", "r²SCAN single point with band energies, 2 runs (62 atoms, 18 k-points): 18 s (bands at 18 k-points) and 32 s (bands at 77 k-points) on 16 vCPUs (Intel Xeon).", "r²SCAN+SOC single point with band energies (62 atoms, 18 k-points, with a search for the band edges over many further k-points): 41 s on 16 vCPUs (Intel Xeon).", "Together these used 56 vCPU-minutes.", "Of these, the runs added for a study of the band edges with spin–orbit coupling (methods run: r²SCAN, r²SCAN+SOC) used 38 vCPU-minutes.", "A calculation may also rest on runs that weren't added for it."]}}